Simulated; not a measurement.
{"formula": "C6H20N2O8P2", "space_group": "P2_1/c", "property": "band gap", "method": {"name": "HSE06, without phonons or spin–orbit coupling, but for the values that name the coupling", "program": "dft", "known_error": "In our tests on crystals of molecules or rare-gas atoms, HSE06's gap was 2 to 4.6 eV narrower than our G₀W₀'s and 3.8 narrower than one measured band gap, though 0.3 above one edge of absorption."}, "notes": ["Coordinates of k are in the reciprocal axes of the conventional cell."], "values": {"band_gap_eV": 7.85, "gap_type": "direct", "valence_top_at": "Γ", "conduction_bottom_at": "Γ", "least_direct_gap_eV": 7.85, "band_gap_with_spin_orbit_eV": 7.85}, "structure": {"cell": {"a": 6.224, "b": 8.496, "c": 11.682, "beta": 102.18}, "sites": [["C", "4e", 0.0029, 0.1069, 0.0967], ["C", "4e", 0.1738, 0.1206, 0.0216], ["C", "4e", 0.2128, 0.5402, 0.472], ["H", "4e", 0.0672, 0.0329, 0.1728], ["H", "4e", 0.1076, 0.1845, 0.6866], ["H", "4e", 0.108, 0.6615, 0.9257], ["H", "4e", 0.1152, 0.2043, 0.9503], ["H", "4e", 0.1454, 0.7461, 0.7999], ["H", "4e", 0.2802, 0.6206, 0.5439], ["H", "4e", 0.3277, 0.1677, 0.0732], ["H", "4e", 0.3305, 0.5302, 0.4152], ["H", "4e", 0.3204, 0.0397, 0.4265], ["H", "4e", 0.4945, 0.1585, 0.7542], ["P", "4e", 0.3977, 0.5687, 0.155], ["O", "4e", 0.2595, 0.5403, 0.0342], ["O", "4e", 0.3384, 0.7151, 0.2157], ["O", "4e", 0.3508, 0.078, 0.3492], ["O", "4e", 0.3715, 0.0757, 0.7364], ["N", "4e", 0.0377, 0.7349, 0.8565]], "relaxed_in": "r²SCAN+rVV10", "starting_structure": "a measured one from the Crystallography Open Database"}, "ground_state": {"method": "r²SCAN+rVV10", "program": "dft", "energy_above_hull_meV_per_atom": 39, "band_gap_eV": 6.53, "magnetic_order": "none"}, "notes_on_the_results": {"notes": ["The valence bands are as high at a point near k = (0.18, 0, 0.27), to within 0.01 eV.", "Spin–orbit coupling doesn't change the gap in r²SCAN on this structure, and so is taken not to change HSE06's."]}, "run_times": {"this_property": ["HSE06 single point with band energies (76 atoms, 12 k-points, bands at 7 k-points): 61 s on 16 vCPUs (Intel Xeon).", "r²SCAN single point, 2 runs (76 atoms): 15 s (16 k-points) and 24 s (72 k-points) on 16 vCPUs (Intel Xeon).", "r²SCAN single point with band energies, 2 runs (76 atoms, 16 k-points): 19 s (bands at 23 k-points) and 48 s (bands at 68 k-points) on 16 vCPUs (Intel Xeon).", "r²SCAN+SOC single point with band energies (76 atoms, 16 k-points, with a search for the band edges over many further k-points): 48 s on 16 vCPUs (Intel Xeon).", "Together these used 57 vCPU-minutes.", "Of these, the runs added for a study of the band edges with spin–orbit coupling (methods run: r²SCAN, r²SCAN+SOC) used 41 vCPU-minutes.", "A calculation may also rest on runs that weren't added for it."]}}